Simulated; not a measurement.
{"formula": "Sc4Zr3O12", "space_group": "P-1", "property": "Bader charges", "method": {"name": "r²SCAN, with Bader's analysis of the density", "program": "our DFT code", "known_error": "In our tests on over 100 crystals, our DFT code's and VASP's mean charges of an element differed by 0.01 e in the median, and by about 0.3 e at most, in perchlorates, where our DFT code's match a calculation with all the electrons."}, "notes": ["A Bader charge is not an oxidation state: in a salt it's usually smaller, and in an alloy it also counts how the atoms share the space.", "Our own script averages the atoms' charges, and gives any maximum of the density on a bond between two like atoms of a non-metal or metalloid to those atoms.", "The remaining notes are on the crystal's structure and ground state.", "The gap in r²SCAN is typically 20 to 30% too narrow, by our tests."], "values": {"mean_charges_e": {"Sc": 2.12, "Zr": 2.67, "O": -1.37}, "mean_basin_volumes_Å3": {"Sc": 8.5, "Zr": 10.1, "O": 13.2}}, "structure": {"cell": {"a": 6.165, "b": 6.194, "c": 12.251, "alpha": 99.39, "beta": 99.42, "gamma": 99.76}, "sites": [["Sc", "2i", 0.1051, 0.3227, 0.3192], ["Sc", "2i", 0.1071, 0.316, 0.821], ["Sc", "2i", 0.1778, 0.8586, 0.9456], ["Sc", "2i", 0.3626, 0.3954, 0.5938], ["Zr", "2i", 0.1855, 0.8587, 0.4435], ["Zr", "2i", 0.3605, 0.3882, 0.0946], ["Zr", "2i", 0.4937, 0.9958, 0.7513], ["O", "2i", 0.0744, 0.1766, 0.4599], ["O", "2i", 0.0807, 0.4291, 0.1596], ["O", "2i", 0.078, 0.4167, 0.659], ["O", "2i", 0.0834, 0.1807, 0.9618], ["O", "2i", 0.176, 0.8991, 0.7785], ["O", "2i", 0.1806, 0.9059, 0.2806], ["O", "2i", 0.3216, 0.5825, 0.4637], ["O", "2i", 0.3227, 0.5817, 0.9637], ["O", "2i", 0.4047, 0.0599, 0.0881], ["O", "2i", 0.4131, 0.0604, 0.5883], ["O", "2i", 0.4364, 0.326, 0.2886], ["O", "2i", 0.4405, 0.317, 0.7994]], "relaxed_in": "r²SCAN", "starting_structure": "a calculated one from the Materials Project"}, "ground_state": {"method": "r²SCAN", "program": "our DFT code", "energy_above_hull_meV_per_atom": 20, "magnetic_order": "none"}, "run_times": {"this_property": ["Our DFT code, r²SCAN single point with Bader charges (38 atoms, 100 k-points): 34 s on 16 vCPUs (AMD EPYC)."]}}